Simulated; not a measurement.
{"formula": "Ba2CaCu2MoO8", "space_group": "P4/mmm", "property": "plasma frequency and Fermi velocity", "method": {"name": "r²SCAN+U (U = 3 eV on Cu and 2.7 eV on Mo)", "program": "The DFT code and BoltzTraP2 26.3.1", "known_error": "In our tests on 28 metals, its plasma frequencies missed the measured ones by 13% in the median and were mostly too high, most of all in the magnets Fe and FeSn, at 1.7 and 2.6 times the measured."}, "notes": ["BoltzTraP2 interpolated the bands from 2511 irreducible k-points. The sums over the Fermi surface are at 300 K, without spin–orbit coupling. The plasma frequency is Drude's, unscreened. All electrons are taken to have one mean free path λ, which isn't calculated. Correlations that make electrons heavier are left out.", "These figures depend on the U, and this method can leave a real Mott insulator metallic.", "These are the figures of the magnetic order that is given, and can change much with that order.", "The remaining notes are on the crystal's structure and ground state.", "r²SCAN+U can choose the wrong magnetic order, or give one to a crystal that really has none."], "caution": "Some of these results are doubtful; see the notes after them.", "structure": {"cell": {"a": 3.892, "c": 12.158}, "sites": [["Ba", "2g", 0, 0, 0.287], ["Ca", "1a", 0, 0, 0], ["Cu", "2h", 0.5, 0.5, 0.1248], ["Mo", "1d", 0.5, 0.5, 0.5], ["O", "2e", 0, 0.5, 0.5], ["O", "2h", 0.5, 0.5, 0.3467], ["O", "4i", 0, 0.5, 0.1273]], "relaxed_in": "r²SCAN+U (U = 3 eV on Cu and 2.7 eV on Mo)", "starting_structure": "a calculated one from the Materials Project"}, "values": {"plasma_frequency_eV": 2.16, "rms_fermi_velocity_1e5_m_per_s": 4.7, "resistivity_times_mean_free_path_1e-16_ohm_m2": 52.7, "lowest_plasma_frequency_eV": 0.02, "highest_plasma_frequency_eV": 2.65, "resistivity_times_mean_free_path_along_best_axis_1e-16_ohm_m2": 35.1, "resistivity_times_mean_free_path_along_worst_axis_1e-16_ohm_m2": null, "spin_polarisation_of_current_percent": 4}, "ground_state": {"method": "r²SCAN+U", "program": "dft", "energy_above_hull_meV_per_atom": 90, "magnetic_order": "ferrimagnetic", "kind_of_order_is_decided_in_this_method": false}, "notes_on_the_results": {"notes": ["The plasma frequency is 2.65 eV in the ab plane and 0.02 along c, with a root mean square of 2.16.", "The resistivity times λ is 35.1 × 10⁻¹⁶ Ω m² in the ab plane and over 100000 along c, with a harmonic mean of 52.7. A product of over 999 isn't given as a value, since it is only rough, and the k-mesh's noise can make it far too low.", "The mean plasma frequency is 1.56 eV for the majority spin and 1.50 eV for the minority spin, which add in squares. In these sums the two spins have 0.05 and 0.05 states per eV and atom, with root-mean-square velocities of 4.77 and 4.64 × 10⁵ m/s. With one relaxation time, the current's spin polarisation is 4%, in favour of the majority spin.", "A plasma frequency under 0.2 eV may be mostly the k-mesh's noise.", "The remaining notes are on the crystal's structure and ground state.", "The crystal comes out as a metal with its U, which suits insulators: a U favours moments, and an order of charges or orbitals that would open a gap can be missed."]}, "run_times": {"this_property": ["r²SCAN+U single point with band energies, 19 runs (28 atoms, 243 k-points, spin-polarised): from 41 s (bands at 30 k-points) to 2.9 min (bands at 320 k-points) on 16 vCPUs (AMD EPYC), summing to 36 min.", "BoltzTraP2, band interpolation and Boltzmann transport, 6 runs (28 atoms, 6 bands): from 5 s (30 irreducible k-points) to 54 s (2,511 irreducible k-points) on 4 vCPUs (AMD EPYC), summing to 84 s.", "Together these used 9.7 vCPU-hours."]}}